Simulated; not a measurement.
{"pair": "Sb–I", "atomic_numbers": [51, 53], "series": ["Short-range repulsion between Sb and another atom", "Short-range repulsion between I and another atom"], "about": "The energy of two neutral atoms as they're pushed together, over that of the separate atoms in the same method. It sets how an ion scatters and slows in plasma etching, sputtering and implantation. Each value is that of the lowest electronic state found with the nuclei at rest. A real collision can be too fast to stay in that state, and can eject electrons, and in a solid the neighbours change the last few eV.", "method": "All-electron calculations in PySCF, spin-unrestricted, with scalar relativity (spin-free X2C), Gaussian nuclei, density fitting and no spin–orbit coupling. The basis is Dyall's uncontracted all-electron triple-zeta one, to which we added even-tempered diffuse functions, and d and f functions in its gaps. It has no counterpoise correction. Of the functionals, r²SCAN is the main one, and only ωB97M-V has a term for dispersion.", "search": "At each distance r²SCAN searched the spins and the numbers of filled σ, π, δ and φ orbitals, in the like double-zeta basis, with real orbitals and the symmetry C2v. It moved one electron at a time, tried the neighbouring distances' configurations and orbitals, and tried opposite spins on the two atoms. The other methods ranked up to twelve of its configurations within 2 eV of its lowest, in that basis. Its own lowest few and each of theirs were then run in the triple-zeta basis, where each method gives its lowest. They all start from r²SCAN's orbitals, so they can miss a state that it puts higher or lacks, as where Hartree–Fock would part the two spins further, or slide into another of the same symmetry. No solution's stability was tested, so one may be a saddle point, and too high. For each free atom, up to eight within 2 eV were run in every method. A d-block atom was also run from every high-spin filling of its s and d orbitals, and of their hybrids. Under about 100 eV, Hartree–Fock then made a like search of its own for the pair, and gives the lower of its two results. MP2 and CCSD(T) weren't run on that search's states.", "correlated_methods": "CCSD(T) is unrestricted MP2 in the triple-zeta basis, plus the difference between CCSD(T) and MP2 in the double-zeta one, without its highest empty orbitals. For the pair it's the lowest over the configurations that are lowest in r²SCAN, ωB97M-V or MP2. A run with an amplitude over 0.6 has broken down, and isn't counted, for the pair or for an atom. CCSD(T) also needs the same Hartree–Fock determinant in both bases. So under 100 eV it isn't given where a jump in the difference between their MP2 correlation energies suggests otherwise, as at about 0.2% of points. MP2 and CCSD(T) correlate the outer 32 of the 104 electrons, and are given only at distances where a gap still lies between those and the rest. In MP2 tests of four heavy pairs that freeze shallow shells, that raised the repulsion by up to 4% at 20 to 110 eV, and by up to 16% at a few eV.", "formulas": "ZBL, Kr–C and Molière aren't calculations of this pair. They're the general screened Coulomb formulas that simulators of sputtering and implantation use, with the last two on Firsov's screening length, as in SDTrimSP's manual (Mutzke et al., report IPP 2019-02).", "numerical_checks": "A sample of 89 pairs was searched again, about twice as widely. Atoms with open d shells are the hardest to search, and there is one such atom in 39 of those pairs, and two in 14. Of the sample's 1845 distances, the second search was over 0.05 eV lower at 5 (at worst by 0.08 eV, for Mg–La at 2.2 Å, or 4% of its energy of 2.11 eV), and the first at 4 (at worst by 0.12 eV, for Br–Zr at 2 Å, or 7.1% of its energy of -1.67 eV). At 24 test geometries of 12 pairs, a much finer grid, exact integrals on the same density, and dropping fewer nearly dependent functions each moved r²SCAN's repulsion by at most 0.004 eV, and at most 0.7%.", "lab_check": "This sort of pair hasn't been checked against measurements, which we have only for pairs of noble gases. Pairs of noble gases missed our check against 26 curves of 14 pairs, which were fitted to the scattering of fast beams between 1954 and 1974, and mostly come from one review (Leonas, Sov. Phys. Usp. 15, 266 (1973)). At the middles of those curves, from 0.4 to 78 eV, r²SCAN's closest approach is off by a mean 5.4% (the mark was 5%, the signed mean is +3.7% and the worst 13%), CCSD(T)'s by 5.4% and the ZBL formula's by 9.7%. In its changes between pairs, of a mean 0.61 Å, r²SCAN is off by 21% (the mark was a third), with the right sign in 219 of the 222 over 0.1 Å.", "free_atoms_in_r²SCAN": {"Sb": {"spin": 3, "highest_filled_level_eV": -5.83}, "I": {"spin": 1, "highest_filled_level_eV": -7.0}}, "energies_eV": [{"distance_Å": 0.35, "r²SCAN": 9769.9, "LDA": 9742.1, "PBE0": 9763.7, "ωB97M-V": 9770.0, "Hartree–Fock": 9786.4, "ZBL": 10204.9, "Kr–C": 9356.6, "Molière": 10617.9}, {"distance_Å": 0.4, "r²SCAN": 6852.8, "LDA": 6829.5, "PBE0": 6849.1, "ωB97M-V": 6854.3, "Hartree–Fock": 6872.0, "ZBL": 7028.6, "Kr–C": 6395.1, "Molière": 7590.6}, {"distance_Å": 0.45, "r²SCAN": 4955.3, "LDA": 4932.7, "PBE0": 4952.1, "ωB97M-V": 4957.1, "Hartree–Fock": 4978.9, "ZBL": 4978.0, "Kr–C": 4488.8, "Molière": 5541.9}, {"distance_Å": 0.5, "r²SCAN": 3666.3, "LDA": 3646.3, "PBE0": 3663.9, "ωB97M-V": 3668.3, "Hartree–Fock": 3690.3, "ZBL": 3606.3, "Kr–C": 3221.0, "Molière": 4109.3}, {"distance_Å": 0.6, "r²SCAN": 2065.3, "LDA": 2049.6, "PBE0": 2064.8, "ωB97M-V": 2069.0, "Hartree–Fock": 2091.3, "ZBL": 1994.8, "Kr–C": 1747.8, "Molière": 2334.8}, {"distance_Å": 0.7, "r²SCAN": 1223.0, "LDA": 1210.8, "PBE0": 1222.5, "ωB97M-V": 1225.8, "Hartree–Fock": 1243.2, "ZBL": 1163.1, "Kr–C": 1000.2, "Molière": 1367.9}, {"distance_Å": 0.8, "r²SCAN": 777.7, "LDA": 767.6, "PBE0": 777.2, "ωB97M-V": 780.0, "Hartree–Fock": 794.0, "MP2": 782.3, "CCSD(T)": 785.0, "ZBL": 705.4, "Kr–C": 594.7, "Molière": 818.7}, {"distance_Å": 0.9, "r²SCAN": 496.0, "LDA": 488.4, "PBE0": 495.4, "ωB97M-V": 497.6, "Hartree–Fock": 508.0, "MP2": 498.2, "CCSD(T)": 500.3, "ZBL": 441.3, "Kr–C": 363.6, "Molière": 497.9}, {"distance_Å": 1.0, "r²SCAN": 317.1, "LDA": 311.3, "PBE0": 316.5, "ωB97M-V": 318.1, "Hartree–Fock": 325.0, "MP2": 317.9, "CCSD(T)": 319.4, "ZBL": 283.4, "Kr–C": 226.9, "Molière": 306.6}, {"distance_Å": 1.1, "r²SCAN": 206.3, "LDA": 201.9, "PBE0": 205.8, "ωB97M-V": 207.0, "Hartree–Fock": 211.9, "MP2": 206.3, "CCSD(T)": 207.5, "ZBL": 186.1, "Kr–C": 143.7, "Molière": 190.7}, {"distance_Å": 1.2, "r²SCAN": 137.3, "LDA": 133.7, "PBE0": 136.9, "ωB97M-V": 137.8, "Hartree–Fock": 141.6, "MP2": 136.9, "CCSD(T)": 137.9, "ZBL": 124.8, "Kr–C": 92.14, "Molière": 119.6}, {"distance_Å": 1.3, "r²SCAN": 93.12, "LDA": 90.13, "PBE0": 92.84, "ωB97M-V": 93.49, "Hartree–Fock": 96.72, "MP2": 92.57, "CCSD(T)": 93.48, "ZBL": 85.24, "Kr–C": 59.61, "Molière": 75.57}, {"distance_Å": 1.4, "r²SCAN": 63.81, "LDA": 61.22, "PBE0": 63.57, "ωB97M-V": 64.09, "Hartree–Fock": 66.99, "MP2": 63.26, "CCSD(T)": 64.09, "ZBL": 59.21, "Kr–C": 38.85, "Molière": 48.02}, {"distance_Å": 1.5, "r²SCAN": 43.71, "LDA": 41.43, "PBE0": 43.51, "ωB97M-V": 43.92, "Hartree–Fock": 46.59, "MP2": 43.22, "CCSD(T)": 43.97, "ZBL": 41.76, "Kr–C": 25.47, "Molière": 30.67}, {"distance_Å": 1.6, "r²SCAN": 29.62, "LDA": 27.6, "PBE0": 29.44, "ωB97M-V": 29.77, "Hartree–Fock": 32.24, "MP2": 29.21, "CCSD(T)": 29.88, "ZBL": 29.87, "Kr–C": 16.79, "Molière": 19.67}, {"distance_Å": 1.8, "r²SCAN": 12.51, "LDA": 10.94, "PBE0": 12.39, "ωB97M-V": 12.62, "Hartree–Fock": 14.71, "MP2": 12.3, "CCSD(T)": 12.8, "ZBL": 15.83, "Kr–C": 7.378, "Molière": 8.188}, {"distance_Å": 2.0, "r²SCAN": 3.97, "LDA": 2.736, "PBE0": 3.915, "ωB97M-V": 4.082, "Hartree–Fock": 5.869, "MP2": 3.946, "CCSD(T)": 4.303, "ZBL": 8.727, "Kr–C": 3.286, "Molière": 3.451}, {"distance_Å": 2.2, "r²SCAN": -0.096, "LDA": -1.101, "PBE0": -0.108, "ωB97M-V": 0.034, "Hartree–Fock": 1.591, "MP2": 0.013, "CCSD(T)": 0.258, "ZBL": 4.955, "Kr–C": 1.479, "Molière": 1.469}, {"distance_Å": 2.4, "r²SCAN": -1.847, "LDA": -2.703, "PBE0": -1.831, "ωB97M-V": -1.695, "Hartree–Fock": -0.307, "MP2": -1.648, "CCSD(T)": -1.488, "ZBL": 2.877, "Kr–C": 0.671, "Molière": 0.63}], "closest_approach": {"about": "The turning point of a head-on collision with that energy in the centre-of-mass frame, by interpolating each method's energies.", "values": [{"energy_eV": 1, "distance_Å": {"r²SCAN": 2.128, "LDA": 2.071, "PBE0": 2.126, "ωB97M-V": 2.135, "Hartree–Fock": 2.241, "MP2": 2.132, "CCSD(T)": 2.149, "ZBL": 2.806, "Kr–C": 2.299, "Molière": 2.291}, "formulas'_errors_in_%_of_r²SCAN's_distance": {"ZBL": 31.9, "Kr–C": 8.0, "Molière": 7.7}, "of_the_methods_but_Hartree–Fock": {"spread_in_%_of_r²SCAN's_distance": 3.6, "against_ZBL": "all stop the atoms closer together"}}, {"energy_eV": 3, "distance_Å": {"r²SCAN": 2.036, "LDA": 1.99, "PBE0": 2.034, "ωB97M-V": 2.04, "Hartree–Fock": 2.119, "MP2": 2.036, "CCSD(T)": 2.049, "ZBL": 2.384, "Kr–C": 2.023, "Molière": 2.033}, "formulas'_errors_in_%_of_r²SCAN's_distance": {"ZBL": 17.1, "Kr–C": -0.6, "Molière": -0.1}, "of_the_methods_but_Hartree–Fock": {"spread_in_%_of_r²SCAN's_distance": 2.9, "against_ZBL": "all stop the atoms closer together"}}, {"energy_eV": 10, "distance_Å": {"r²SCAN": 1.846, "LDA": 1.817, "PBE0": 1.844, "ωB97M-V": 1.848, "Hartree–Fock": 1.89, "MP2": 1.842, "CCSD(T)": 1.852, "ZBL": 1.953, "Kr–C": 1.726, "Molière": 1.754}, "formulas'_errors_in_%_of_r²SCAN's_distance": {"ZBL": 5.8, "Kr–C": -6.5, "Molière": -5.0}, "of_the_methods_but_Hartree–Fock": {"spread_in_%_of_r²SCAN's_distance": 1.9, "against_ZBL": "all stop the atoms closer together"}}, {"energy_eV": 30, "distance_Å": {"r²SCAN": 1.597, "LDA": 1.58, "PBE0": 1.595, "ωB97M-V": 1.598, "Hartree–Fock": 1.619, "MP2": 1.593, "CCSD(T)": 1.599, "ZBL": 1.599, "Kr–C": 1.461, "Molière": 1.505}, "formulas'_errors_in_%_of_r²SCAN's_distance": {"ZBL": 0.1, "Kr–C": -8.5, "Molière": -5.8}, "of_the_methods_but_Hartree–Fock": {"spread_in_%_of_r²SCAN's_distance": 1.2, "against_ZBL": "they disagree on the sign"}}, {"energy_eV": 100, "distance_Å": {"r²SCAN": 1.281, "LDA": 1.273, "PBE0": 1.281, "ωB97M-V": 1.282, "Hartree–Fock": 1.291, "MP2": 1.28, "CCSD(T)": 1.282, "ZBL": 1.258, "Kr–C": 1.181, "Molière": 1.239}, "formulas'_errors_in_%_of_r²SCAN's_distance": {"ZBL": -1.9, "Kr–C": -7.8, "Molière": -3.3}, "of_the_methods_but_Hartree–Fock": {"spread_in_%_of_r²SCAN's_distance": 0.7, "against_ZBL": "all stop the atoms farther apart"}}, {"energy_eV": 300, "distance_Å": {"r²SCAN": 1.013, "LDA": 1.008, "PBE0": 1.012, "ωB97M-V": 1.013, "Hartree–Fock": 1.018, "MP2": 1.013, "CCSD(T)": 1.014, "ZBL": 0.987, "Kr–C": 0.94, "Molière": 1.005}, "formulas'_errors_in_%_of_r²SCAN's_distance": {"ZBL": -2.6, "Kr–C": -7.1, "Molière": -0.8}, "of_the_methods_but_Hartree–Fock": {"spread_in_%_of_r²SCAN's_distance": 0.6, "against_ZBL": "all stop the atoms farther apart"}}, {"energy_eV": 1000, "distance_Å": {"r²SCAN": 0.743, "LDA": 0.741, "PBE0": 0.743, "ωB97M-V": 0.744, "Hartree–Fock": 0.748, "ZBL": 0.729, "Kr–C": 0.7, "Molière": 0.761}, "formulas'_errors_in_%_of_r²SCAN's_distance": {"ZBL": -1.9, "Kr–C": -5.8, "Molière": 2.3}, "of_the_methods_but_Hartree–Fock": {"spread_in_%_of_r²SCAN's_distance": 0.4, "against_ZBL": "all stop the atoms farther apart"}}, {"energy_eV": 3000, "distance_Å": {"r²SCAN": 0.534, "LDA": 0.533, "PBE0": 0.534, "ωB97M-V": 0.534, "Hartree–Fock": 0.535, "ZBL": 0.53, "Kr–C": 0.511, "Molière": 0.555}, "formulas'_errors_in_%_of_r²SCAN's_distance": {"ZBL": -0.7, "Kr–C": -4.3, "Molière": 3.9}, "of_the_methods_but_Hartree–Fock": {"spread_in_%_of_r²SCAN's_distance": 0.2, "against_ZBL": "all stop the atoms farther apart"}}]}, "momentum_transfer_cross_section": {"about": "The classical scattering integral of 1 − cos θ over the impact area, at that energy in the centre-of-mass frame, by our own quadrature. A calculated curve counts only where it's positive, so the pair's attraction is left out. The nuclear stopping is the energy that the moving atom loses to one at rest, integrated over the impact area, and so is that area times half its loss in a head-on collision. It's for the elements' mean masses, and leaves out electronic stopping.", "values": [{"energy_eV": 100, "area_Å²": {"r²SCAN": 5.99, "LDA": 5.91, "PBE0": 5.98, "ωB97M-V": 6.0, "Hartree–Fock": 6.09, "MP2": 5.97, "CCSD(T)": 6.0, "ZBL": 5.73, "Kr–C": 4.98, "Molière": 5.41}, "formulas'_errors_in_%_of_r²SCAN's_area": {"ZBL": -4.4, "Kr–C": -16.8, "Molière": -9.7}, "nuclear_stopping": {"Sb on I": {"energy_in_the_laboratory_eV": 196, "eV_Å²": {"r²SCAN": 587.0, "ZBL": 561.0}}, "I on Sb": {"energy_in_the_laboratory_eV": 204, "eV_Å²": {"r²SCAN": 611.0, "ZBL": 584.0}}}}, {"energy_eV": 300, "area_Å²": {"r²SCAN": 3.79, "LDA": 3.76, "PBE0": 3.79, "ωB97M-V": 3.8, "Hartree–Fock": 3.83, "MP2": 3.79, "CCSD(T)": 3.8, "ZBL": 3.59, "Kr–C": 3.24, "Molière": 3.65}, "formulas'_errors_in_%_of_r²SCAN's_area": {"ZBL": -5.3, "Kr–C": -14.5, "Molière": -3.8}, "nuclear_stopping": {"Sb on I": {"energy_in_the_laboratory_eV": 588, "eV_Å²": {"r²SCAN": 1110.0, "ZBL": 1060.0}}, "I on Sb": {"energy_in_the_laboratory_eV": 613, "eV_Å²": {"r²SCAN": 1160.0, "ZBL": 1100.0}}}}, {"energy_eV": 1000, "area_Å²": {"r²SCAN": 2.14, "LDA": 2.13, "PBE0": 2.14, "ωB97M-V": 2.15, "Hartree–Fock": 2.17, "ZBL": 2.03, "Kr–C": 1.86, "Molière": 2.18}, "formulas'_errors_in_%_of_r²SCAN's_area": {"ZBL": -5.5, "Kr–C": -13.1, "Molière": 1.6}, "nuclear_stopping": {"Sb on I": {"energy_in_the_laboratory_eV": 1959, "eV_Å²": {"r²SCAN": 2100.0, "ZBL": 1980.0}}, "I on Sb": {"energy_in_the_laboratory_eV": 2042, "eV_Å²": {"r²SCAN": 2190.0, "ZBL": 2070.0}}}}, {"energy_eV": 3000, "area_Å²": {"r²SCAN": 1.14, "LDA": 1.13, "PBE0": 1.14, "ωB97M-V": 1.14, "Hartree–Fock": 1.15, "ZBL": 1.11, "Kr–C": 1.03, "Molière": 1.22}, "formulas'_errors_in_%_of_r²SCAN's_area": {"ZBL": -2.5, "Kr–C": -9.6, "Molière": 7.3}, "nuclear_stopping": {"Sb on I": {"energy_in_the_laboratory_eV": 5878, "eV_Å²": {"r²SCAN": 3350.0, "ZBL": 3260.0}}, "I on Sb": {"energy_in_the_laboratory_eV": 6127, "eV_Å²": {"r²SCAN": 3490.0, "ZBL": 3400.0}}}}]}, "electronic_states": {"about": "In r²SCAN. The screening is the energy as a share of the bare nuclei's repulsion. The spin is the excess of electrons with one spin over those with the other, or 2S. Where S² is well over S(S + 1), the determinant mixes several spin states, and its spin needn't be the true ground state's. Other methods' spins are given where their lowest configuration's differs. A dipole is positive if the second atom's end is. The next configuration's energy is over the lowest's, and is given only where one that was run lies within 1 eV. It has to differ in its numbers of σ, π, δ or φ electrons, or of doubly filled orbitals.", "values": [{"distance_Å": 0.35, "screening": 0.0879, "electrons": "38 σ, 42 π, 20 δ, 4 φ", "spin": 2, "S²": 2.01, "highest_filled_level_eV": -1.95, "dipole_D": 2.37, "next_configuration_eV": 0.57, "starts_tried": 14}, {"distance_Å": 0.4, "screening": 0.0704, "electrons": "38 σ, 42 π, 20 δ, 4 φ", "spin": 2, "S²": 2.0, "highest_filled_level_eV": -2.03, "dipole_D": 3.77, "next_configuration_eV": 0.98, "starts_tried": 15}, {"distance_Å": 0.45, "screening": 0.0573, "electrons": "38 σ, 42 π, 20 δ, 4 φ", "spin": 2, "S²": 2.01, "highest_filled_level_eV": -5.09, "dipole_D": 0.44, "next_configuration_eV": 0.97, "starts_tried": 14}, {"distance_Å": 0.5, "screening": 0.0471, "electrons": "38 σ, 42 π, 20 δ, 4 φ", "spin": 2, "S²": 2.01, "highest_filled_level_eV": -6.16, "dipole_D": 0.21, "starts_tried": 15}, {"distance_Å": 0.6, "screening": 0.0318, "electrons": "39 σ, 44 π, 20 δ, 1 φ", "spin": 2, "S²": 2.15, "highest_filled_level_eV": -4.88, "dipole_D": -0.01, "spin_in_other_methods": {"Hartree–Fock": 4}, "next_configuration_eV": 0.41, "starts_tried": 26}, {"distance_Å": 0.7, "screening": 0.022, "electrons": "40 σ, 46 π, 18 δ", "spin": 4, "S²": 6.01, "highest_filled_level_eV": -4.42, "dipole_D": 0.38, "spin_in_other_methods": {"LDA": 2}, "next_configuration_eV": 0.01, "starts_tried": 26}, {"distance_Å": 0.8, "screening": 0.016, "electrons": "42 σ, 45 π, 17 δ", "spin": 2, "S²": 2.43, "highest_filled_level_eV": -3.13, "dipole_D": -0.41, "next_configuration_eV": 0.27, "starts_tried": 26}, {"distance_Å": 0.9, "screening": 0.0115, "electrons": "42 σ, 46 π, 16 δ", "spin": 2, "S²": 2.01, "highest_filled_level_eV": -2.62, "dipole_D": 0.33, "next_configuration_eV": 0.3, "starts_tried": 18}, {"distance_Å": 1.0, "screening": 0.00815, "electrons": "42 σ, 46 π, 16 δ", "spin": 2, "S²": 2.02, "highest_filled_level_eV": -2.97, "dipole_D": 1.04, "next_configuration_eV": 0.95, "starts_tried": 15}, {"distance_Å": 1.1, "screening": 0.00583, "electrons": "42 σ, 46 π, 16 δ", "spin": 2, "S²": 2.02, "highest_filled_level_eV": -3.26, "dipole_D": 1.47, "next_configuration_eV": 0.98, "starts_tried": 16}, {"distance_Å": 1.2, "screening": 0.00423, "electrons": "42 σ, 46 π, 16 δ", "spin": 2, "S²": 2.01, "highest_filled_level_eV": -3.49, "dipole_D": 1.72, "starts_tried": 17}, {"distance_Å": 1.3, "screening": 0.00311, "electrons": "42 σ, 46 π, 16 δ", "spin": 2, "S²": 2.01, "highest_filled_level_eV": -3.66, "dipole_D": 1.87, "starts_tried": 16}, {"distance_Å": 1.4, "screening": 0.0023, "electrons": "42 σ, 46 π, 16 δ", "spin": 2, "S²": 2.01, "highest_filled_level_eV": -3.8, "dipole_D": 1.96, "starts_tried": 10}, {"distance_Å": 1.5, "screening": 0.00168, "electrons": "42 σ, 46 π, 16 δ", "spin": 2, "S²": 2.01, "highest_filled_level_eV": -3.91, "dipole_D": 2.01, "starts_tried": 10}, {"distance_Å": 1.6, "screening": 0.00122, "electrons": "42 σ, 46 π, 16 δ", "spin": 2, "S²": 2.01, "highest_filled_level_eV": -4.01, "dipole_D": 2.0, "starts_tried": 10}, {"distance_Å": 1.8, "screening": 0.000578, "electrons": "42 σ, 46 π, 16 δ", "spin": 2, "S²": 2.01, "highest_filled_level_eV": -4.25, "dipole_D": 1.81, "starts_tried": 10}, {"distance_Å": 2.0, "screening": 0.000204, "electrons": "42 σ, 46 π, 16 δ", "spin": 2, "S²": 2.01, "highest_filled_level_eV": -4.52, "dipole_D": 1.37, "starts_tried": 8}, {"distance_Å": 2.2, "screening": -5.43e-06, "electrons": "42 σ, 46 π, 16 δ", "spin": 2, "S²": 2.01, "highest_filled_level_eV": -4.82, "dipole_D": 0.72, "starts_tried": 8}, {"distance_Å": 2.4, "screening": -0.000114, "electrons": "42 σ, 46 π, 16 δ", "spin": 2, "S²": 2.01, "highest_filled_level_eV": -5.13, "dipole_D": -0.07, "starts_tried": 10}]}, "convergence_with_the_basis": [{"distance_Å": 0.5, "r²SCAN_eV": {"double_zeta": 3714.2, "triple_zeta": 3666.3, "quadruple_zeta": 3635.8}, "triple_over_quadruple_in_%": 0.8}, {"distance_Å": 1.0, "r²SCAN_eV": {"double_zeta": 321.9, "triple_zeta": 317.1, "quadruple_zeta": 316.2}, "triple_over_quadruple_in_%": 0.3}, {"distance_Å": 1.6, "r²SCAN_eV": {"double_zeta": 29.91, "triple_zeta": 29.62, "quadruple_zeta": 29.43}, "triple_over_quadruple_in_%": 0.6}, {"distance_Å": 2.0, "r²SCAN_eV": {"double_zeta": 4.06, "triple_zeta": 3.97, "quadruple_zeta": 3.918}, "triple_over_quadruple_in_%": 1.3}], "against_VASP": {"about": "How close VASP's PAW files can come. These are other runs than those above: r²SCAN without spin and with Fermi smearing of 0.3 eV, for the pair and its atoms, so that both codes treat spin and occupations alike. The values are free energies. VASP had its PBE-made files, a cubic box of 11 Å and the stated cutoff. Its error is against PySCF with all electrons, and includes those of its frozen cores, its overlapping spheres, its cutoff and its box, and that of PySCF's basis. The box's reached 3.5% in tests with Cs, at 3 eV. VASP's error is given as a percentage only where the all-electron repulsion is over 3 eV. A null is a run that didn't converge or finish, as VASP's may not where its spheres overlap far.", "values": [{"distance_Å": 1.1, "all_electrons_eV": 206.0, "VASP_eV": {"Sb and I at 400 eV": 145.3, "Sb_sv_GW and I_sv_GW at 900 eV": 200.6}, "error_in_%": {"Sb and I at 400 eV": -29.4, "Sb_sv_GW and I_sv_GW at 900 eV": -2.6}}, {"distance_Å": 1.2, "all_electrons_eV": 137.0, "VASP_eV": {"Sb and I at 400 eV": 114.2, "Sb_sv_GW and I_sv_GW at 900 eV": 138.3}, "error_in_%": {"Sb and I at 400 eV": -16.6, "Sb_sv_GW and I_sv_GW at 900 eV": 1.0}}, {"distance_Å": 1.3, "all_electrons_eV": 92.77, "VASP_eV": {"Sb and I at 400 eV": 87.01, "Sb_sv_GW and I_sv_GW at 900 eV": 95.45}, "error_in_%": {"Sb and I at 400 eV": -6.2, "Sb_sv_GW and I_sv_GW at 900 eV": 2.9}}, {"distance_Å": 1.4, "all_electrons_eV": 63.45, "VASP_eV": {"Sb and I at 400 eV": 63.96, "Sb_sv_GW and I_sv_GW at 900 eV": 65.08}, "error_in_%": {"Sb and I at 400 eV": 0.8, "Sb_sv_GW and I_sv_GW at 900 eV": 2.6}}, {"distance_Å": 1.5, "all_electrons_eV": 43.36, "VASP_eV": {"Sb and I at 400 eV": 45.14, "Sb_sv_GW and I_sv_GW at 900 eV": 43.88}, "error_in_%": {"Sb and I at 400 eV": 4.1, "Sb_sv_GW and I_sv_GW at 900 eV": 1.2}}, {"distance_Å": 1.6, "all_electrons_eV": 29.26, "VASP_eV": {"Sb and I at 400 eV": 30.68, "Sb_sv_GW and I_sv_GW at 900 eV": 29.28}, "error_in_%": {"Sb and I at 400 eV": 4.8, "Sb_sv_GW and I_sv_GW at 900 eV": 0.1}}, {"distance_Å": 1.8, "all_electrons_eV": 12.16, "VASP_eV": {"Sb and I at 400 eV": 12.64, "Sb_sv_GW and I_sv_GW at 900 eV": 12.05}, "error_in_%": {"Sb and I at 400 eV": 3.9, "Sb_sv_GW and I_sv_GW at 900 eV": -0.9}}, {"distance_Å": 2.0, "all_electrons_eV": 3.638, "VASP_eV": {"Sb and I at 400 eV": 3.793, "Sb_sv_GW and I_sv_GW at 900 eV": 3.575}, "error_in_%": {"Sb and I at 400 eV": 4.3, "Sb_sv_GW and I_sv_GW at 900 eV": -1.7}}, {"distance_Å": 2.2, "all_electrons_eV": -0.396, "VASP_eV": {"Sb and I at 400 eV": -0.35, "Sb_sv_GW and I_sv_GW at 900 eV": -0.427}}, {"distance_Å": 2.4, "all_electrons_eV": -2.108, "VASP_eV": {"Sb and I at 400 eV": -2.104, "Sb_sv_GW and I_sv_GW at 900 eV": -2.123}}]}, "run_times": ["a free atom's levels in PySCF, in r²SCAN and then Hartree–Fock, to choose its frozen core, 2 runs (1 atoms): 10 to 17 s each on 16 vCPUs (AMD EPYC).", "all-electron runs of a free atom in PySCF: a search of its configurations in r²SCAN, and then LDA, PBE0, ωB97M-V, Hartree–Fock, MP2 and CCSD(T), 2 runs (1 atoms): 57 to 137 s each on 16 vCPUs (AMD EPYC).", "all-electron runs of the pair at each distance in PySCF: a search of its configurations in r²SCAN, and then LDA, PBE0, ωB97M-V, Hartree–Fock, MP2 and CCSD(T) (2 atoms): 7,420 s on 32 vCPUs (Intel Xeon).", "a search of the pair's configurations, in all-electron Hartree–Fock in PySCF (2 atoms): 778 s on 32 vCPUs (Intel Xeon).", "all-electron r²SCAN single points without spin in PySCF, of the pair and its atoms (2 atoms): 138 s on 16 vCPUs (AMD EPYC)."]}